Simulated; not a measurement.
{"material": "amorphous SiO₂", "defect": "Sr in place of Si", "method": "These results are calculated by density functional theory, in the hybrid HSE06 unless a key names another functional. The film is modelled by 6 periodic cells, with no surface, which were chosen from 12 for a low energy, a wide gap and few dangling bonds. First the learned potential PET-MAD-S 1.6 quenched them from the melt at about 80 K/ps, with springs to keep hot anions from pairing. r²SCAN then aged each by keeping whichever of over 100 local disturbances lowered it, and r²SCAN+rVV10 relaxed it to zero stress. Plain r²SCAN then relaxed its atoms once more. Each site is a random Si atom of a cell. The film only relaxes about the defect, and isn't melted or annealed with it, so an impurity that was there during growth may be bonded otherwise. Our plane-wave PAW DFT code relaxed each charge at fixed volume and spin, first in r²SCAN (500 eV) from distorted starts and from the neighbouring charges' structures, and then in HSE06 (450 eV) from the best of those, at the k-point (¼, ¼, ¼), with Γ too for the band edges. Spin–orbit coupling and zero-point motion are left out. Charged cells have Kumagai and Oba's correction, and vertical levels that of Gake et al., both in our own code, with the film's dielectric constants from perturbation theory in r²SCAN, at Γ in one to three of its cells.", "known_error": "In our tests, mostly on vacancies, H and main-group guests in oxides and nitrides, a site's thermodynamic level in HSE06 moved by 0.05 eV in VASP at the same structures (root mean square), by 0.2 in a cell four times as large, and by 0.2 with 60% more starts, which moved a mean of six sites by 0.1. Most hardly moved, and a few by 1 eV or more. Those starts moved HSE06's vertical levels by 0.4 eV, and formation energies in both HSE06 and r²SCAN by 0.2, apart from two sites in Si₃N₄. Where we compared them, HSE06's gaps of such cells lay from about 1.5 eV under measured ones (SiO₂ and AlN) to about 1 over (Nb₂O₅), so whether a level near an edge is in a real film's gap isn't settled.", "check_against_measurements": "In HSE06, eleven vertical levels in amorphous oxides were 0.9 eV from measured absorption, photoemission and detrapping energies (root mean square), which misses our bar of 0.6, though an absorption also has the attraction that these leave out. The error in a change was 1.2 eV, against 2.1 for predicting none. HSE06's thermodynamic levels in two silicate glasses failed against redox potentials in melts: under 80% of pairs were in order, and changes were worse than predicting none. A melt compensates each charge and these cells don't, and the errors follow the defect's charge, by about 1 eV for each unit.", "warnings": ["Some of these results are doubtful; see the notes after them."], "definitions": "A level is the Fermi level at which two relaxed charges are equal in energy, whatever barrier lies between them. A vertical level keeps the atoms of its first charge, and has no attraction between electron and hole. Each method's edges are its own highest filled and lowest empty levels of the same cell with nothing added. They can be tail states, and they and the film's own traps can lie on the miscoordinated atoms that a fast quench leaves. U is the level at which a charge gains an electron less that at which it loses one. It is given only at sites where every carrier is on or beside the defect, and the spin on the Sr changes in both steps with no bond between anions made or broken, so its mean needn't be the difference of the mean levels. A carrier counts as spread if under about half of it lies in a sphere of 15 atoms' volume. So small a cell can't hold a shallow, hydrogen-like state. A state with no unpaired electron is spin-restricted. Each method has its own state of each charge, which is the lowest that it found, except that one with a spread carrier has to be 0.7 eV lower to count, and one with a carrier trapped elsewhere 0.5 eV. Charges that weren't tried can be lower, as the film itself can trap further carriers. A bond is any contact within 0.45 Å of the covalent radii's sum that no third atom bridges at over 80°. Formation energies have the Fermi level at the method's own valence edge, and exchange atoms with fcc Sr and Si. They leave out what the glass itself gained, where undoing the defect shows a gain. If the Sr held all the change, its formal valence would be the charge plus 4. An atom's spin or share is that in its Voronoi cell.", "charges_tried": ["0", "−1", "−2"], "site": "1 of 6", "place_angstrom": [2.52, 7.44, 8.6], "bonds_of_the_Si_that_was_there_in_r2scan": "O at 1.62, O at 1.62, O at 1.62, O at 1.64 Å", "the_host_cells_atoms_by_number_of_bonds_in_r2scan": {"O": {"2": 72}, "Si": {"4": 36}}, "structure_before_relaxing_made_from_the_r2scan_host": {"lattice_angstrom": [[11.376, -0.183, 0.083], [-0.183, 11.779, 0.377], [0.083, 0.377, 11.96]], "positions_angstrom": {"O1": [1.97, 9.82, 11.91], "O2": [2.3, 9.64, 4.19], "O3": [10.48, 2.21, 10.49], "O4": [1.3, 4.61, 3.98], "O5": [5.87, 3.27, 6.01], "O6": [4.55, 8.43, 3.78], "O7": [4.61, 11.02, 4.01], "O8": [11.03, 9.3, 10.87], "O9": [1.16, 7.24, 3.78], "O10": [1.61, 10.75, 9.49], "O11": [3.93, 6.27, 11.7], "O12": [4.97, 10.13, 6.44], "O13": [10.45, 5.49, 7.13], "O14": [9.49, 6.19, 12.12], "O15": [6.29, 6.56, 4.25], "O16": [8.74, 8.62, 4.32], "O17": [3.85, 6.69, 9.14], "O18": [0.23, 9.35, 2.57], "O19": [5.28, 1.68, 1.22], "O20": [6.49, 10.69, 10.13], "O21": [9.2, 9.83, 6.56], "O22": [8.81, 4.47, 2.39], "O23": [4.32, 10.02, 8.95], "O24": [0.41, 2.1, 4.07], "O25": [6.4, 5.69, 6.76], "O26": [2.71, 11.08, 7.15], "O27": [5.01, 6.68, 1.91], "O28": [6.47, 3.86, 8.61], "O29": [10.86, 10.85, 0.69], "O30": [0.01, 9.15, 5.22], "O31": [6.12, 5.9, 10.27], "O32": [1.33, 6.48, 8.06], "O33": [1.57, 1.25, 7.79], "O34": [4.58, 4.18, 1.63], "O35": [8.68, 10.7, 11.4], "O36": [2.53, 0.57, 12.23], "O37": [7.26, 2.81, 3.79], "O38": [0.4, 1.68, 1.44], "O39": [8.39, 0.94, 9.36], "O40": [8.34, 3.88, 6.79], "O41": [9.13, 7.06, 2.36], "O42": [0.98, 3.34, 6.29], "O43": [11.14, 4.56, 11.08], "O44": [3.51, 9.99, 1.9], "O45": [5.22, 8.38, 10.73], "O46": [10.27, 3.97, 5.01], "O47": [10.62, 11.44, 3.35], "O48": [2.98, 8.46, 7.41], "O49": [6.85, 8.41, 2.46], "O50": [8.49, 4.7, 10.19], "O51": [8.59, 6.02, 5.35], "O52": [1.84, 8.19, 9.87], "O53": [10.85, 8.11, 7.69], "O54": [10.34, 6.46, 9.56], "O55": [6.0, 0.86, 5.24], "O56": [10.48, 1.89, 7.87], "O57": [2.49, 5.82, 1.98], "O58": [6.36, 3.37, 11.1], "O59": [7.77, 2.43, 1.17], "O60": [2.82, 2.29, 1.79], "O61": [9.56, 1.97, 2.91], "O62": [0.11, 10.85, 7.28], "O63": [9.08, 9.69, 2.03], "O64": [10.58, 11.65, 9.97], "O65": [0.95, 3.55, 8.92], "O66": [7.04, 0.82, 11.59], "O67": [11.23, 5.51, 2.11], "O68": [4.67, 2.54, 3.69], "O69": [4.29, 10.86, 11.42], "O70": [7.08, 10.49, 5.05], "O71": [1.66, 2.88, 11.32], "O72": [7.17, 8.11, 6.27], "Si73": [8.43, 8.43, 2.76], "Si74": [10.99, 1.27, 2.9], "Si75": [9.83, 5.47, 10.72], "Si76": [10.29, 10.69, 11.25], "Si77": [1.83, 1.63, 0.7], "Si78": [5.08, 9.95, 10.34], "Si79": [6.75, 4.14, 7.05], "Si80": [5.96, 2.37, 4.67], "Si81": [9.43, 4.84, 6.08], "Si82": [3.73, 9.78, 3.46], "Si83": [5.6, 11.08, 5.29], "Si84": [8.33, 2.94, 2.59], "Si85": [7.11, 6.62, 5.65], "Si86": [11.09, 6.58, 8.14], "Si87": [2.96, 10.51, 0.49], "Si88": [1.41, 11.43, 8.04], "Si89": [4.35, 2.66, 2.11], "Si90": [10.75, 9.39, 6.72], "Si91": [0.4, 3.38, 10.44], "Si92": [3.75, 9.9, 7.46], "Si93": [4.8, 6.82, 10.46], "Si94": [0.4, 3.55, 4.8], "Si95": [1.25, 9.54, 10.5], "Si96": [0.92, 8.83, 3.95], "Si97": [9.98, 1.26, 9.28], "Si98": [6.57, 1.88, 0.26], "Si99": [9.66, 5.68, 1.75], "Si100": [1.19, 5.85, 2.94], "Si101": [0.66, 2.57, 7.66], "Si102": [8.03, 9.31, 5.59], "Si103": [5.67, 7.51, 3.1], "Si104": [7.53, 11.69, 10.82], "Si105": [10.56, 10.31, 2.19], "Si106": [3.94, 5.63, 1.33], "Si107": [6.88, 4.48, 10.05], "Sr108": [2.52, 7.44, 8.6]}}, "gap_in_hse06_ev": 7.56, "gap_in_r2scan_ev": 6.42, "levels": [{"charges": "0/−1", "above_valence_edge_in_hse06_ev": 4.0, "below_conduction_edge_in_hse06_ev": 3.56, "above_valence_edge_in_r2scan_ev": 2.73, "notes_on_hse06": ["Here the spin changes on the atoms beside the Sr, and hardly on the Sr itself."]}, {"charges": "−1/−2", "above_valence_edge_in_hse06_ev": 3.59, "below_conduction_edge_in_hse06_ev": 3.97, "above_valence_edge_in_r2scan_ev": 2.88, "notes_on_hse06": ["Here the spin changes on the atoms beside the Sr, and hardly on the Sr itself."]}, {"charges": "0/−2", "above_valence_edge_in_hse06_ev": 3.8, "below_conduction_edge_in_hse06_ev": 3.76, "above_valence_edge_in_r2scan_ev": 2.8}], "vertical_levels": [{"from_charge": "−1", "to_charge": "0", "above_valence_edge_in_hse06_ev": 1.45, "below_conduction_edge_in_hse06_ev": 6.11}, {"from_charge": "−1", "to_charge": "−2", "above_valence_edge_in_hse06_ev": 5.81, "below_conduction_edge_in_hse06_ev": 1.76}, {"from_charge": "−2", "to_charge": "−1", "above_valence_edge_in_hse06_ev": 2.6, "below_conduction_edge_in_hse06_ev": 4.96}], "states_in_hse06": [{"charge": "0", "unpaired_electrons": 0, "carriers": "on or beside the defect", "lowest_of_the_charges_tried_at_fermi_levels": "below 3.80 eV", "formation_energy_in_r2scan_ev": 4.95, "bonds_of_the_added_Sr": "O at 2.17, O at 2.23, O at 2.68 Å", "new_bonds_between_anions": ["O32–O52 at 1.44 Å"], "other_minima": [{"uncorrected_energy_over_this_in_hse06_ev": 0.15, "unpaired_electrons": 0}, {"uncorrected_energy_over_this_in_hse06_ev": 0.87, "unpaired_electrons": 0}, {"uncorrected_energy_over_this_in_hse06_ev": 0.99, "unpaired_electrons": 2}], "unpaired_electrons_tried_in_either_method": [0, 2], "starts": {"HSE06": 4, "r²SCAN": 28}, "largest_force_ev_per_angstrom": 0.016, "relaxed_positions_of_atoms_that_moved_over_0.15_angstrom": {"O1": [1.92, 9.68, 11.71], "O5": [5.99, 3.4, 5.98], "O6": [4.45, 8.43, 3.39], "O8": [10.87, 9.25, 10.88], "O10": [1.45, 10.32, 9.22], "O11": [4.06, 6.62, 11.86], "O12": [5.21, 10.66, 6.58], "O13": [10.57, 5.78, 7.27], "O14": [9.55, 6.02, 12.16], "O15": [6.27, 6.82, 4.44], "O16": [8.6, 8.54, 4.28], "O17": [4.18, 6.58, 9.23], "O18": [0.1, 9.26, 2.63], "O20": [6.4, 10.9, 10.02], "O21": [9.17, 10.19, 6.21], "O22": [9.04, 4.45, 2.49], "O23": [4.29, 9.87, 8.84], "O24": [0.27, 2.16, 4.07], "O25": [6.4, 5.84, 6.81], "O26": [2.71, 10.87, 7.02], "O27": [5.18, 6.19, 2.23], "O28": [6.4, 4.02, 8.63], "O31": [6.31, 5.93, 10.6], "O32": [0.97, 7.31, 8.63], "O33": [1.7, 1.07, 7.82], "O34": [4.27, 4.02, 1.27], "O36": [2.34, 0.54, 11.93], "O37": [7.27, 3.04, 3.7], "O40": [8.42, 4.1, 6.98], "O42": [1.12, 3.21, 6.29], "O43": [11.2, 4.73, 10.67], "O44": [3.31, 10.16, 1.79], "O45": [5.45, 8.48, 10.71], "O46": [10.38, 4.12, 5.25], "O48": [3.7, 8.44, 6.63], "O49": [6.85, 8.22, 2.3], "O50": [8.49, 4.54, 10.23], "O51": [8.64, 6.17, 5.51], "O52": [1.3, 7.71, 9.97], "O53": [10.31, 8.41, 7.71], "O54": [9.84, 6.69, 9.64], "O55": [6.08, 1.04, 4.91], "O56": [10.62, 1.83, 7.9], "O59": [7.79, 2.63, 1.09], "O60": [2.86, 1.95, 1.8], "O61": [9.45, 1.85, 2.84], "O62": [0.08, 10.97, 7.1], "O65": [1.19, 3.42, 8.88], "O68": [4.67, 2.82, 3.62], "O69": [4.19, 10.83, 11.29], "O70": [6.98, 10.51, 4.75], "O71": [1.64, 3.05, 11.43], "O72": [7.26, 8.32, 6.39], "Si79": [6.8, 4.28, 7.1], "Si80": [5.99, 2.59, 4.56], "Si81": [9.52, 5.04, 6.25], "Si82": [3.63, 9.81, 3.32], "Si83": [5.6, 11.25, 5.16], "Si85": [7.16, 6.82, 5.77], "Si86": [10.7, 7.0, 8.34], "Si87": [2.83, 10.49, 0.3], "Si88": [1.45, 11.25, 7.9], "Si90": [10.6, 9.57, 6.6], "Si91": [0.5, 3.47, 10.36], "Si92": [3.97, 9.85, 7.25], "Si93": [4.98, 6.91, 10.52], "Si95": [1.06, 9.32, 10.4], "Si101": [0.82, 2.41, 7.67], "Si102": [7.96, 9.45, 5.45], "Sr108": [3.13, 6.4, 7.33]}}, {"charge": "−1", "unpaired_electrons": 1, "carriers": "on or beside the defect", "formation_energy_in_r2scan_ev": 7.68, "correction_included_in_hse06_ev": 0.24, "bonds_of_the_added_Sr": "O at 2.27, O at 2.28, O at 2.35, O at 2.58 Å", "atoms_with_most_spin": [{"atom": "O48", "spin": 0.69, "from_the_added_atom_angstrom": 2.6, "bonds": "Si at 1.64, Sr at 2.58 Å"}, {"atom": "O17", "spin": 0.26, "from_the_added_atom_angstrom": 2.3, "bonds": "Si at 1.58, Sr at 2.35 Å"}], "other_minima": [{"uncorrected_energy_over_this_in_hse06_ev": -0.27, "unpaired_electrons": 1, "carriers": "some trapped elsewhere in the film"}, {"uncorrected_energy_over_this_in_hse06_ev": 0.15, "unpaired_electrons": 1}], "unpaired_electrons_tried_in_either_method": [1], "starts": {"HSE06": 4, "r²SCAN": 14}, "largest_force_ev_per_angstrom": 0.022, "relaxed_positions_of_atoms_that_moved_over_0.15_angstrom": {"O2": [2.39, 9.35, 4.22], "O3": [10.64, 2.27, 10.55], "O5": [5.77, 3.14, 6.06], "O6": [4.44, 8.63, 2.73], "O7": [4.58, 10.79, 4.22], "O8": [10.98, 9.26, 11.04], "O9": [1.09, 7.14, 3.67], "O10": [1.48, 10.51, 9.44], "O11": [4.05, 6.37, 11.6], "O12": [5.23, 10.39, 6.77], "O13": [9.49, 6.27, 6.84], "O14": [9.49, 5.98, 12.07], "O15": [5.72, 7.03, 4.37], "O16": [8.71, 8.38, 4.33], "O17": [4.7, 6.94, 9.03], "O20": [6.45, 10.92, 10.27], "O22": [8.97, 4.47, 2.47], "O23": [4.32, 10.04, 9.21], "O24": [0.07, 2.26, 4.07], "O25": [6.04, 5.65, 6.61], "O26": [2.74, 10.72, 7.2], "O27": [5.19, 6.31, 1.91], "O28": [6.34, 4.05, 8.61], "O30": [0.05, 8.98, 5.28], "O31": [6.42, 5.91, 10.64], "O32": [0.44, 5.93, 7.72], "O33": [1.7, 1.08, 7.69], "O34": [4.4, 3.99, 1.34], "O36": [2.38, 0.8, 11.86], "O37": [7.29, 2.93, 3.87], "O39": [8.51, 1.01, 9.5], "O40": [8.16, 3.99, 6.75], "O41": [9.4, 7.05, 2.24], "O43": [11.21, 4.74, 10.63], "O44": [3.05, 10.7, 2.08], "O45": [5.51, 8.52, 11.04], "O46": [10.26, 4.26, 5.17], "O48": [3.63, 8.24, 7.4], "O49": [6.99, 8.14, 2.32], "O50": [8.51, 4.41, 10.21], "O51": [7.98, 5.79, 4.9], "O52": [1.66, 7.91, 10.17], "O53": [10.85, 8.25, 7.86], "O54": [9.78, 6.55, 9.44], "O55": [6.13, 0.83, 5.04], "O56": [10.61, 1.83, 7.97], "O58": [6.25, 3.24, 10.98], "O59": [7.48, 2.8, 1.21], "O60": [2.77, 2.09, 1.88], "O61": [9.35, 1.85, 2.67], "O64": [10.65, 11.66, 10.13], "O65": [1.25, 3.34, 8.92], "O66": [7.26, 0.91, 11.79], "O67": [11.36, 5.36, 1.94], "O69": [4.32, 10.9, 11.69], "O70": [7.09, 10.32, 4.99], "O71": [1.65, 3.25, 11.5], "Si73": [8.53, 8.28, 2.74], "Si74": [10.84, 1.32, 2.86], "Si75": [9.73, 5.43, 10.57], "Si78": [5.14, 10.04, 10.58], "Si79": [6.58, 4.18, 7.03], "Si81": [9.05, 5.06, 5.9], "Si82": [3.62, 9.87, 3.32], "Si85": [6.74, 6.64, 5.55], "Si86": [10.57, 6.65, 8.0], "Si87": [2.81, 10.73, 0.48], "Si88": [1.44, 11.23, 8.02], "Si91": [0.51, 3.49, 10.37], "Si92": [4.0, 9.81, 7.66], "Si93": [5.18, 6.99, 10.54], "Si94": [0.28, 3.65, 4.87], "Si95": [1.21, 9.34, 10.57], "Si97": [10.1, 1.27, 9.4], "Si99": [9.78, 5.61, 1.67], "Si101": [0.8, 2.42, 7.65], "Si102": [8.04, 9.15, 5.57], "Si103": [5.59, 7.53, 2.84], "Si104": [7.62, 11.77, 10.95], "Si106": [3.98, 5.53, 1.19], "Sr108": [2.45, 6.36, 8.72]}}, {"charge": "−2", "unpaired_electrons": 0, "lowest_of_the_charges_tried_at_fermi_levels": "above 3.80 eV", "formation_energy_in_r2scan_ev": 10.56, "correction_included_in_hse06_ev": 1.31, "bonds_of_the_added_Sr": "O at 2.25, O at 2.35, O at 2.36, O at 2.37 Å", "unpaired_electrons_tried_in_either_method": [0], "starts": {"HSE06": 2, "r²SCAN": 11}, "largest_force_ev_per_angstrom": 0.023, "relaxed_positions_of_atoms_that_moved_over_0.15_angstrom": {"O3": [10.61, 2.29, 10.59], "O6": [4.34, 8.51, 2.81], "O7": [4.7, 10.78, 4.11], "O11": [4.07, 6.46, 11.81], "O12": [5.29, 10.76, 6.72], "O13": [9.62, 6.24, 6.78], "O15": [5.68, 7.08, 4.54], "O16": [8.75, 8.37, 4.38], "O17": [4.48, 6.47, 9.17], "O19": [5.27, 1.53, 1.25], "O20": [6.43, 10.83, 10.12], "O22": [8.97, 4.5, 2.32], "O23": [4.34, 9.84, 8.93], "O24": [0.17, 2.24, 4.06], "O25": [6.07, 5.65, 6.71], "O27": [5.22, 6.16, 2.17], "O29": [10.73, 10.85, 0.78], "O31": [6.39, 5.83, 10.74], "O32": [0.54, 5.87, 7.78], "O34": [4.38, 3.95, 1.33], "O36": [2.37, 0.76, 11.82], "O37": [7.25, 3.12, 3.74], "O39": [8.45, 1.01, 9.53], "O40": [8.19, 4.0, 6.78], "O41": [9.33, 7.1, 2.24], "O43": [11.16, 4.75, 10.75], "O44": [3.3, 10.68, 1.9], "O45": [5.46, 8.42, 10.83], "O46": [10.17, 4.2, 5.07], "O48": [3.64, 8.6, 6.67], "O49": [6.91, 8.14, 2.45], "O50": [8.5, 4.42, 10.27], "O51": [7.95, 5.81, 4.95], "O52": [1.72, 8.02, 9.99], "O53": [10.98, 8.2, 7.82], "O54": [9.79, 6.51, 9.37], "O55": [6.34, 0.9, 4.76], "O57": [2.59, 5.73, 2.07], "O58": [6.26, 3.15, 11.0], "O59": [7.61, 2.63, 1.14], "O60": [2.78, 2.01, 1.87], "O61": [9.4, 1.93, 2.78], "O63": [8.96, 9.72, 2.21], "O65": [1.16, 3.39, 8.96], "O66": [7.14, 0.75, 11.75], "O67": [11.35, 5.5, 1.96], "O70": [7.17, 10.31, 5.0], "O71": [1.63, 3.23, 11.52], "O72": [7.23, 8.02, 6.41], "Si75": [9.72, 5.47, 10.58], "Si79": [6.6, 4.16, 7.07], "Si81": [9.05, 5.05, 5.88], "Si82": [3.67, 9.9, 3.24], "Si83": [5.79, 11.12, 5.26], "Si85": [6.74, 6.66, 5.67], "Si86": [10.66, 6.59, 7.99], "Si87": [2.84, 10.69, 0.35], "Si89": [4.29, 2.53, 2.06], "Si91": [0.48, 3.52, 10.42], "Si92": [4.01, 9.95, 7.34], "Si93": [5.07, 6.82, 10.55], "Si94": [0.24, 3.66, 4.85], "Si95": [1.23, 9.39, 10.51], "Si97": [10.03, 1.31, 9.44], "Si99": [9.78, 5.71, 1.62], "Si102": [8.09, 9.15, 5.63], "Si103": [5.54, 7.48, 2.99], "Sr108": [2.59, 6.99, 8.06]}}], "notes_on_the_results": {"warnings": ["HSE06 often shares a hole between two O in silica, as at five of our six sites of Al there, where spin resonance finds it on one."]}}